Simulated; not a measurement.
{"formula": "C16H18N2Zn", "space_group": "P-1", "property": "orbital make-up of the electronic states", "method": {"name": "r²SCAN+rVV10, with Löwdin's projections of the states", "program": "our DFT code", "known_error": "In our tests on 61 crystals, our DFT code and VASP agreed within 0.05 eV on a centre and 1 point on a share nine times in ten, but another choice of orbitals often changes a share by 10 to 60% of itself, and typically moves a centre by 0.1 eV, or by 0.3 for an early metal's d and 0.7 for a metal's p."}, "notes": ["Our DFT code projects the states on free atoms' orbitals, made orthogonal by Löwdin's method, and our own script averages over energy, so counts and shares are approximate.", "A shell's centre is the mean energy of the middle 80% of its filled states, over all its element's atoms, and its marks are the means around their 10% and 90% points. Its count includes its share of the bonds, so a formally empty shell has one too.", "What a shell has below the lowest energy that is counted, as in the 2s bands of N, O and F, is left out, so its count can be short.", "In our tests against measurement (in arXiv:1505.05245 and arXiv:2007.11150), r²SCAN put the d states of Zn and Cd 1.6 to 3.2 eV too high.", "Energies are from the valence-band top, and states are counted down to −12 eV, or −17 for Zn 3d. A shell may have gaps between its marks, so its centre is a mean and needn't be a level. Weight in a distant band can pull a mark far out, and the centre too.", "The shares of the highest filled and the lowest empty state are means over any states that are degenerate with them. Those within 0.3 eV can differ, since a flatter band nearby can outweigh that state.", "The rest of the states lies in shells that aren't named, such as most elements' outer s, or in no orbital, as between the atoms. Most metals' empty p shells aren't projected on, so their neighbours' counts and shares take in part of that weight."], "caution": "The crystal's structure or ground state is in some doubt; see the notes after the results.", "values": {"filled_shells": {"N 2p": {"electrons_per_atom": 3.5, "centre_eV": -5.21, "lower_mark_eV": -9.7, "upper_mark_eV": -2.1}, "H 1s": {"electrons_per_atom": 0.7, "centre_eV": -5.9, "lower_mark_eV": -9.0, "upper_mark_eV": -2.8}, "Zn 3d": {"electrons_per_atom": 9.9, "centre_eV": -5.07, "lower_mark_eV": -6.1, "upper_mark_eV": -3.8}, "C 2p": {"electrons_per_atom": 2.8, "centre_eV": -5.14, "lower_mark_eV": -8.9, "upper_mark_eV": -1.3}}, "shares_within_0.3_eV_of_the_valence_band_top_percent": {"C 2p": 65, "H 1s": 13, "Zn 3d": 6, "N 2p": 1, "the rest": 15}, "shares_within_0.3_eV_of_the_conduction_band_bottom_percent": {"C 2p": 71, "N 2p": 24, "H 1s": 1, "Zn 3d": 1, "the rest": 4}, "shares_of_the_highest_filled_state_percent": {"C 2p": 65, "H 1s": 13, "Zn 3d": 5, "the rest": 16}, "shares_of_the_lowest_empty_state_percent": {"C 2p": 65, "N 2p": 29, "Zn 3d": 1, "H 1s": 1, "the rest": 4}}, "structure": {"cell": {"a": 7.476, "b": 9.837, "c": 10.647, "alpha": 67.44, "beta": 74.76, "gamma": 77.86}, "sites": [["N", "2i", 0.1503, 0.2311, 0.0186], ["N", "2i", 0.246, 0.4279, 0.7684], ["H", "2i", 0.0075, 0.074, 0.3624], ["H", "2i", 0.044, 0.0337, 0.1408], ["H", "2i", 0.1093, 0.304, 0.3567], ["H", "2i", 0.1408, 0.6966, 0.3868], ["H", "2i", 0.1204, 0.1457, 0.5916], ["H", "2i", 0.1437, 0.534, 0.3564], ["H", "2i", 0.2264, 0.4894, 0.1282], ["H", "2i", 0.2377, 0.8617, 0.9628], ["H", "2i", 0.2824, 0.4821, 0.5577], ["H", "2i", 0.351, 0.6203, 0.3007], ["H", "2i", 0.3625, 0.6145, 0.9362], ["H", "2i", 0.3543, 0.0528, 0.5398], ["H", "2i", 0.4187, 0.7754, 0.0685], ["H", "2i", 0.4234, 0.7141, 0.499], ["H", "2i", 0.4079, 0.9934, 0.3395], ["H", "2i", 0.4159, 0.8627, 0.2598], ["H", "2i", 0.4627, 0.7798, 0.6945], ["H", "2i", 0.5098, 0.9658, 0.8418], ["Zn", "2i", 0.1323, 0.2284, 0.8258], ["C", "2i", 0.0648, 0.1559, 0.2656], ["C", "2i", 0.0829, 0.1335, 0.1417], ["C", "2i", 0.1201, 0.2837, 0.2617], ["C", "2i", 0.1396, 0.7335, 0.1744], ["C", "2i", 0.1886, 0.3863, 0.1343], ["C", "2i", 0.2015, 0.357, 0.0139], ["C", "2i", 0.1987, 0.6415, 0.31], ["C", "2i", 0.2675, 0.4616, 0.8742], ["C", "2i", 0.2607, 0.1042, 0.6118], ["C", "2i", 0.2707, 0.792, 0.0636], ["C", "2i", 0.3013, 0.5168, 0.6381], ["C", "2i", 0.3135, 0.1143, 0.7187], ["C", "2i", 0.3468, 0.5877, 0.8504], ["C", "2i", 0.3795, 0.6449, 0.6061], ["C", "2i", 0.4024, 0.6805, 0.7149], ["C", "2i", 0.5091, 0.053, 0.7399]], "relaxed_in": "r²SCAN+rVV10", "starting_structure": "a measured one from the Crystallography Open Database"}, "ground_state": {"method": "r²SCAN+rVV10", "program": "our DFT code", "energy_above_hull_meV_per_atom": 215, "magnetic_order": "none"}, "notes_on_the_results": {"notes": ["The remaining notes are on the crystal's structure and ground state.", "Its volume ends 7% smaller than in the measured structure from which it began. The calculation leaves out thermal and zero-point expansion.", "In our tests on crystals of molecules, so narrow a gap in r²SCAN+rVV10 was typically 25 to 40% narrower than HSE06's, which may itself be too narrow."]}, "run_times": {"this_property": ["Our DFT code, r²SCAN+rVV10 single point with density of states (74 atoms, 36 k-points, 288-point k-mesh for the density of states): 2.9 min on 16 vCPUs (AMD EPYC)."]}}